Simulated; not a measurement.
{"formula": "Ba2Al4Ge3Si", "space_group": "P-4m2", "property": "orbital make-up of the electronic states", "method": {"name": "r²SCAN, with Löwdin's projections of the states", "program": "our DFT code", "known_error": "In our tests on 61 crystals, our DFT code and VASP agreed within 0.05 eV on a centre and 1 point on a share nine times in ten, but another choice of orbitals often changes a share by 10 to 60% of itself, and typically moves a centre by 0.1 eV, or by 0.3 for an early metal's d and 0.7 for a metal's p."}, "notes": ["Our DFT code projects the states on free atoms' orbitals, made orthogonal by Löwdin's method, and our own script averages over energy, so counts and shares are approximate.", "A shell's centre is the mean energy of the middle 80% of its filled states, over all its element's atoms, and its marks are the means around their 10% and 90% points. Its count includes its share of the bonds, so a formally empty shell has one too.", "Energies are from the Fermi level, and states are counted down to −17 eV. A shell may have gaps between its marks, so its centre is a mean and needn't be a level. Weight in a distant band can pull a mark far out, and the centre too.", "Densities of states are of both spins, and are converged to about 5%, except beside narrow peaks and in dips. Those at the Fermi level are averaged over about 0.1 eV, so beside a steep edge they take in its tail.", "The rest of the states lies in shells that aren't named, such as most elements' outer s, or in no orbital, as between the atoms. Most metals' empty p shells aren't projected on, so their neighbours' counts and shares take in part of that weight.", "The empty d shell of Ba is projected on for the shares, and not for the counts.", "The d shell of Ba is wide enough to take in part of the neighbours' states, so its weight at the Fermi level can be too high.", "These states are calculated without spin–orbit coupling, which would split Ba 5p."], "values": {"filled_shells": {"Ba 5p": {"electrons_per_atom": 5.9, "centre_eV": -14.19, "lower_mark_eV": -14.4, "upper_mark_eV": -12.8}, "Al 3p": {"electrons_per_atom": 2.1, "centre_eV": -4.48, "lower_mark_eV": -10.6, "upper_mark_eV": -1.1}, "Ge 4s": {"electrons_per_atom": 1.4, "centre_eV": -9.02, "lower_mark_eV": -10.7, "upper_mark_eV": -3.9}, "Ge 4p": {"electrons_per_atom": 3.2, "centre_eV": -3.46, "lower_mark_eV": -6.7, "upper_mark_eV": -1.4}, "Si 3p": {"electrons_per_atom": 3.1, "centre_eV": -3.11, "lower_mark_eV": -7.2, "upper_mark_eV": -0.8}}, "states_at_the_fermi_level_per_eV_per_atom": 0.35, "mean_states_per_eV_per_atom_in_ranges_from_the_fermi_level": {"−1.5 to 0 eV": 0.25, "−0.3 to 0 eV": 0.3, "0 to 0.3 eV": 0.39, "0 to 1.5 eV": 0.52}, "shares_at_the_fermi_level_percent": {"Al 3p": 32, "Ba 5d": 20, "Ge 4p": 14, "Si 3p": 10, "Ge 4s": 5, "the rest": 19}, "states_at_the_fermi_level_per_eV_per_atom_of_its_element": {"Ba 5d": 0.35, "Al 3p": 0.28, "Ge 4s": 0.053, "Ge 4p": 0.17, "Si 3p": 0.34}}, "structure": {"cell": {"a": 4.76, "c": 10.072}, "sites": [["Ba", "2g", 0, 0.5, 0.2591], ["Al", "1a", 0, 0, 0], ["Al", "1b", 0.5, 0.5, 0], ["Al", "2g", 0, 0.5, 0.6109], ["Ge", "1c", 0.5, 0.5, 0.5], ["Ge", "2g", 0, 0.5, 0.876], ["Si", "1d", 0, 0, 0.5]], "relaxed_in": "r²SCAN", "starting_structure": "a calculated one from the Alexandria database"}, "ground_state": {"method": "r²SCAN", "program": "our DFT code", "energy_above_hull_meV_per_atom": 129, "magnetic_order": "none"}, "notes_on_the_results": {"notes": ["Within 1.5 eV of the Fermi level the density of states, per eV and atom and averaged over about 0.1 eV, is highest (0.62) at +0.70 eV. Within 1.5 eV of the Fermi level it is lowest (0.17) at −1.05 eV."]}, "run_times": {"this_property": ["Our DFT code, r²SCAN single point with density of states, 2 runs (10 atoms, 256 k-points, 1,372-point k-mesh for the density of states): 15 to 21 s each on 16 vCPUs (AMD EPYC).", "Of these, the runs added for the analysis of the shells (methods run: r²SCAN) used 5.6 vCPU-minutes.", "Of these, the runs added for the analysis of the Fermi level (methods run: r²SCAN) used 4.0 vCPU-minutes.", "A calculation may also rest on runs that weren't added for it."]}}